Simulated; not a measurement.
{"formula": "CuSe2O5", "space_group": "Pbcn", "property": "effective masses", "method": {"name": "r²SCAN without spin–orbit coupling or phonons, as the bare bands' conductivity masses, averaged over each edge's carriers at 300 K", "program": "The DFT code and BoltzTraP2 26.3.1"}, "notes": ["A carrier's mass is the harmonic mean over directions.", "The distance to the next band is the least at one k-point, among the states within 0.1 eV of the edge.", "The moments are held in their order, which a real crystal may have lost at 300 K. Another order, even of nearly the same energy, can halve or double a heavy mass.", "The remaining notes are on the crystal's structure and ground state.", "r²SCAN binds monovalent Cu in oxides too weakly against divalent Cu and the metal, by about 0.1 eV for each Cu atom in our test against measurement. So it makes Cu₂O unstable against CuO and Cu, though the real one is stable.", "r²SCAN can choose the wrong magnetic order, or give one to a crystal that really has none."], "caution": "Some of these results are doubtful; see the notes after them.", "values": {"electron_mass_mₑ": 14, "electron_masses_by_direction_mₑ": {"along b": 12, "along a": 14, "along c": 19}, "electron_density_of_states_mass_mₑ": 13, "effective_density_of_conduction_states_at_300_K_per_cm3": 1.2e+21, "distance_to_the_next_conduction_band_of_its_spin_eV": 0.0, "hole_mass_mₑ": 8.8, "hole_masses_by_direction_mₑ": {"along b": 4.6, "along a": 11, "along c": 28}, "hole_density_of_states_mass_mₑ": 11, "effective_density_of_valence_states_at_300_K_per_cm3": 9.7e+20, "distance_to_the_next_valence_band_of_its_spin_eV": 0.0}, "structure": {"cell": {"a": 6.696, "b": 10.731, "c": 5.859}, "sites": [["Cu", "4c", 0, 0.0647, 0.25], ["Se", "8d", 0.1281, 0.346, 0.0169], ["O", "4c", 0, 0.4286, 0.25], ["O", "8d", 0.1585, 0.0653, 0.5285], ["O", "8d", 0.1976, 0.2143, 0.1438]], "relaxed_in": "r²SCAN", "starting_structure": "a calculated one from the Alexandria database"}, "ground_state": {"method": "r²SCAN", "program": "dft", "energy_above_hull_meV_per_atom": 30, "magnetic_order": "antiferromagnetic"}, "notes_on_the_results": {"notes": ["The gap of these bands, 0.91 eV, is well under HSE06's, 3.04, but HSE06 can overstate the gaps of such compounds, so either may be the nearer.", "The magnetic cell is twice as large as the crystal's primitive cell. That folds the bands, so the next band can be the same one, brought from another wavevector.", "The remaining notes are on the crystal's structure and ground state.", "The crystal lies 30 meV per atom above another structure of this formula, a measured one (COD 2211417) in space group C2/c.", "Without a U, the gap in r²SCAN of a compound with moments on an open d shell can be several times too narrow."], "on_the_method": {"known_error": "We have no test on magnets or on bands as narrow as its electrons' and holes', whose masses depend strongly on the functional, and whose real carriers often hop as small polarons."}}, "run_times": {"this_property": ["r²SCAN single point with band energies, 8 runs (64 atoms, 60 k-points, spin-polarised): from 1.7 min (bands at 1 k-point) to 18 min (bands at 160 k-points) on 16 vCPUs, summing to 67 min.", "BoltzTraP2, band interpolation and Boltzmann transport (64 atoms, 18 bands, 200 irreducible k-points): 4 s on 4 vCPUs (AMD EPYC).", "Together these used 18 vCPU-hours."]}}